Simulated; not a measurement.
{"formula": "CdMnSnCl6", "space_group": "P-31c", "property": "band gap", "method": {"name": "HSE06, without phonons or spin–orbit coupling, but for the values that name the coupling", "program": "dft", "known_error": "We have no test on such magnets, and in our tests on 44 magnetic insulators of 3d metals HSE06 missed the measured gap by 0.7 eV on average."}, "notes": ["HSE06's band edges were sought on its k-mesh, at points where the ground state's bands lie at or near their edges, and where its own levels pointed to a narrower gap. So a place that symmetry doesn't fix is usually taken from those bands, and is only rough.", "Excitations within a partly filled d shell can absorb light far below this gap.", "That is with the moments along c, and is only an estimate, since a magnet's band edges may be other states in the two methods.", "Coordinates of k are in the reciprocal axes of the conventional cell.", "The remaining notes are on the crystal's structure and ground state.", "r²SCAN+U+rVV10 can choose the wrong magnetic order, or give one to a crystal that really has none."], "structure": {"cell": {"a": 6.607, "c": 12.178}, "sites": [["Cd", "2c", "1/3", "2/3", 0.25], ["Mn", "2d", "2/3", "1/3", 0.25], ["Sn", "2b", 0, 0, 0], ["Cl", "12i", 0.01, 0.3615, 0.6306]], "relaxed_in": "r²SCAN+U+rVV10 (U = 1.7 eV on Mn)", "starting_structure": "a calculated one from the Alexandria database"}, "values": {"band_gap_eV": 3.8, "gap_type": "indirect, but nearly direct", "valence_top_at": "near k = (0.33, 0.33, 0.38)", "conduction_bottom_at": "near k = (0.67, −0.33, 0.44)", "least_direct_gap_eV": 3.82, "least_direct_gap_at": "near k = (0.33, 0.33, 0.44)", "band_gap_with_spin_orbit_eV": 3.66, "sizes_of_the_largest_moments_within_atomic_spheres_μB": {"Mn": 4.5}}, "ground_state": {"method": "r²SCAN+U+rVV10", "program": "dft", "energy_above_hull_meV_per_atom": 27, "band_gap_eV": 3.2, "band_gap_with_spin_orbit_eV": 3.06, "magnetic_order": "antiferromagnetic"}, "notes_on_the_results": {"notes": ["At their nearest, the two edges' k-points lie 0.09 Å⁻¹ apart.", "The gap with spin–orbit coupling is HSE06's, less the 0.14 eV that the coupling takes from the gap in r²SCAN+U+rVV10 on this structure."]}, "run_times": {"this_property": ["HSE06 single point with band energies (18 atoms, 18 k-points, bands at 6 k-points, spin-polarised): 2.2 min on 16 vCPUs (Intel Xeon)."]}}